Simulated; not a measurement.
{"formula": "C2H8Li2N10O3", "space_group": "P-1", "property": "Seebeck coefficient against doping and temperature", "of": {"carriers": "electrons"}, "method": {"name": "Boltzmann equation at a constant relaxation time, on r²SCAN's bands with spin–orbit coupling and without rVV10", "program": "The DFT code and BoltzTraP2 26.3.1", "known_error": "In our only tests with gaps over 1 eV in r²SCAN, on three oxides and TiCoSb, whose gaps reach 2.2 eV, it fell short of all 14 measured coefficients, typically by a third. Our checks add no k-points between the lines that a note describes, so a value can occasionally be off by several times what they show, above all where many bands cross near an edge, as in a supercell."}, "notes": ["Each mass is that of one parabolic band with as many electrons and the same conductivity or Seebeck coefficient.", "While one sign of carrier conducts, the coefficient depends on how the relaxation time changes with energy, and not on its length. The second set of values has scattering in proportion to the density of states, which in doped crystals missed measurements by more, nearly always falling short, and sometimes had the wrong sign.", "The highest power factor is sought among the dopings of 10¹⁷ to 10²¹ per cm³ that give the coefficient the carriers' own sign, and leave the Fermi level within 0.5 eV of the gap.", "Doping only moves the Fermi level in the static crystal's bands, which is crude at 10²¹ per cm³. Phonon drag and polarons are left out, and whether the crystal can be so doped or so heated isn't calculated.", "The remaining notes are on the crystal's structure and ground state.", "The gap in r²SCAN+rVV10 is typically 20 to 30% too narrow, by our tests."], "caution": "Some of these results are doubtful; see the notes after them.", "values": {"net_doping_per_cm3": [1e+18, 1e+19, 1e+20, 1e+21], "seebeck_coefficient_microvolt_per_K": {"300 K": [-682, -484, -285, -84], "600 K": [-719, -520, -321, -114], "900 K": [-743, -545, -346, -142]}, "seebeck_coefficient_with_scattering_by_density_of_states_microvolt_per_K": {"300 K": [-665, -466, -268, -65], "600 K": [-703, -504, -305, -96], "900 K": [-728, -529, -330, -124]}, "seebeck_coefficient_by_axis_microvolt_per_K": {"best conducting": {"300 K": [-685, -486, -288, -88], "600 K": [-721, -522, -323, -115], "900 K": [-742, -543, -344, -139]}, "second": {"300 K": [-680, -481, -283, -78], "600 K": [-715, -516, -317, -108], "900 K": [-742, -544, -345, -142]}, "third": {"300 K": [-636, -437, -242, -84], "600 K": [-742, -543, -347, -173], "900 K": [-799, -601, -404, -215]}}, "conductivity_over_relaxation_time_1e18_per_ohm_m_s": {"300 K": [0.0043, 0.043, 0.43, 3.6], "600 K": [0.0029, 0.029, 0.29, 2.3], "900 K": [0.0019, 0.019, 0.19, 1.5]}, "conductivity_over_relaxation_time_by_axis_1e18_per_ohm_m_s": {"best conducting": {"300 K": [0.0076, 0.076, 0.75, 6.5], "600 K": [0.0052, 0.052, 0.51, 4.2], "900 K": [0.0034, 0.034, 0.34, 2.8]}, "second": {"300 K": [0.0052, 0.052, 0.51, 4.2], "600 K": [0.0034, 0.034, 0.33, 2.6], "900 K": [0.0022, 0.022, 0.22, 1.7]}, "third": {"300 K": [0.00024, 0.0024, 0.022, 0.13], "600 K": [0.00014, 0.0014, 0.014, 0.11], "900 K": [0.00011, 0.0011, 0.011, 0.1]}}, "fermi_level_above_the_conduction_band_bottom_eV": {"300 K": [-0.15, -0.09, -0.03, 0.06], "600 K": [-0.35, -0.23, -0.11, 0.03], "900 K": [-0.57, -0.39, -0.21, -0.02]}, "conductivity_mass_in_electron_masses": {"300 K": [6.5, 6.5, 6.6, 7.8], "600 K": [9.6, 9.7, 9.8, 12], "900 K": [15, 15, 15, 18]}, "seebeck_mass_in_electron_masses": {"300 K": [4.3, 4.3, 4.2, 2.9], "600 K": [2.9, 2.9, 2.8, 2.1], "900 K": [2.3, 2.3, 2.3, 1.9]}, "highest_power_factor_over_relaxation_time_1e10_W_per_m_K2_s": {"300 K": 4.5, "600 K": 4.2, "900 K": 3.6}, "doping_at_that_power_factor_per_cm3": {"300 K": 3e+20, "600 K": 4e+20, "900 K": 5e+20}, "seebeck_coefficient_at_that_power_factor_microvolt_per_K": {"300 K": -182, "600 K": -199, "900 K": -201}, "gap_of_these_bands_eV": 4.14}, "structure": {"cell": {"a": 6.665, "b": 7.668, "c": 9.929, "alpha": 83.77, "beta": 75.39, "gamma": 66.39}, "sites": [["Li", "2i", 0.0121, 0.361, 0.4263], ["Li", "2i", 0.071, 0.8625, 0.1663], ["C", "2i", 0.2975, 0.1493, 0.1122], ["C", "2i", 0.3192, 0.9457, 0.439], ["O", "2i", 0.1404, 0.5644, 0.7209], ["O", "2i", 0.2213, 0.488, 0.4188], ["O", "2i", 0.321, 0.6122, 0.1452], ["N", "2i", 0.1206, 0.1645, 0.9586], ["N", "2i", 0.1362, 0.0469, 0.6412], ["N", "2i", 0.1587, 0.0993, 0.5068], ["N", "2i", 0.1786, 0.067, 0.0734], ["N", "2i", 0.1996, 0.297, 0.9312], ["N", "2i", 0.2754, 0.8709, 0.6521], ["N", "2i", 0.3155, 0.2923, 0.0258], ["N", "2i", 0.3805, 0.1052, 0.229], ["N", "2i", 0.3922, 0.9326, 0.2958], ["N", "2i", 0.3958, 0.8021, 0.5252], ["H", "2i", 0.1513, 0.4771, 0.8014], ["H", "2i", 0.1977, 0.6582, 0.7341], ["H", "2i", 0.2752, 0.5398, 0.3295], ["H", "2i", 0.3113, 0.5099, 0.0987], ["H", "2i", 0.3568, 0.4, 0.4507], ["H", "2i", 0.4463, 0.6407, 0.0861], ["H", "2i", 0.5074, 0.1458, 0.2328], ["H", "2i", 0.4563, 0.1765, 0.7358]], "relaxed_in": "r²SCAN+rVV10", "starting_structure": "a measured one from the Crystallography Open Database"}, "ground_state": {"method": "r²SCAN+rVV10", "program": "dft", "energy_above_hull_meV_per_atom": 210, "magnetic_order": "none"}, "notes_on_the_results": {"notes": ["The electrons are so heavy that they may hop rather than move in bands, which the calculation assumes.", "The bands have a gap of 4.14 eV, against a gap of 4.14 eV without spin–orbit coupling.", "Within 0.3 eV of their bottom, the conduction bands have minima at the zone-boundary point k = (0.5, 0, 0.5) (one valley), at the zone-boundary point k = (0.5, 0.5, 0) (one valley, 0.20 eV higher) and at the zone-boundary point k = (0, 0, 0.5) (one valley, 0.29 eV higher). Here k is in the reciprocal axes of the conventional cell. Valleys with a barrier of under 15 meV between them count as one. Where two bands cross, the interpolation can make the crossing look like a valley.", "The sums count the calculated bands' states within 1.2 eV of the band edges, with BoltzTraP2's limit on the Fermi function's argument (fd._FD_XMAX) set to 60. For the second set, our script finds the mean squared velocity at each energy in bins of 0.005 meV, on up to eight randomly shifted k-meshes.", "BoltzTraP2 interpolated the bands from 182 k-points that symmetry leaves distinct, and misses further points near the edges by about 1 meV. The crystal's lattice planes lie up to 9.6 Å apart, so each k-point near a band edge was put on a line of 12 across the zone, at right angles to those planes. As a check, the sums were repeated with lines of half as many, and with a Fourier series that is smoother from one line to the next, each time with other random shifts. That changes the given tables of Seebeck coefficients and conductivities by 3% or less, with a coefficient's size taken as at least 86 μV/K and at most 500.", "The values without an axis are for grains of all orientations side by side. In so low a symmetry the axes are the conductivity's principal ones, which are found anew at each doping and temperature. It can conduct under 5% as well along the third as it does at best, so the coefficient there is of little use."]}, "run_times": {"this_property": ["r²SCAN single point, 2 runs (50 atoms): 9 s (24 k-points) and 19 s (90 k-points) on 16 vCPUs (AMD EPYC).", "r²SCAN single point with band energies, 3 runs (50 atoms, 24 k-points): from 13 s (bands at 30 k-points) to 23 s (bands at 114 k-points) on 16 vCPUs (AMD EPYC), summing to 56 s.", "r²SCAN+SOC single point with band energies, 2 runs (50 atoms, 24 k-points): 43 s (bands at 40 k-points) and 68 s (bands at 46 k-points) on 16 vCPUs (Intel Xeon).", "r²SCAN+SOC single point with band energies (50 atoms, 24 k-points, bands at 142 k-points): 4.6 min on 16 vCPUs (Intel Xeon).", "BoltzTraP2, band interpolation and Boltzmann transport, 3 runs (50 atoms, 8 bands): from 14 s to 17 s (both of those: 182 irreducible k-points) on 4 vCPUs (AMD EPYC), summing to 46 s.", "BoltzTraP2, band interpolation and search for valleys (50 atoms, 8 bands, 46 irreducible k-points): 2 s on 4 vCPUs (AMD EPYC).", "Together these used 2.1 vCPU-hours."]}}